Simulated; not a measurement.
{"formula": "NaAg2PSe4", "space_group": "I-42m", "property": "orbital make-up of the electronic states", "method": {"name": "r²SCAN+rVV10, with Löwdin's projections of the states", "program": "our DFT code", "known_error": "In our tests on 61 crystals, our DFT code and VASP agreed within 0.05 eV on a centre and 1 point on a share nine times in ten, but another choice of orbitals often changes a share by 10 to 60% of itself, and typically moves a centre by 0.1 eV, or by 0.3 for an early metal's d and 0.7 for a metal's p."}, "notes": ["Our DFT code projects the states on free atoms' orbitals, made orthogonal by Löwdin's method, and our own script averages over energy, so counts and shares are approximate.", "A shell's centre is the mean energy of the middle 80% of its filled states, over all its element's atoms, and its marks are the means around their 10% and 90% points. Its count includes its share of the bonds, so a formally empty shell has one too.", "Energies are from the valence-band top, and states are counted down to −12 eV, or −17 for P 3p and Se 4p. A shell may have gaps between its marks, so its centre is a mean and needn't be a level. Weight in a distant band can pull a mark far out, and the centre too.", "The shares of the highest filled and the lowest empty state are means over any states that are degenerate with them. Those within 0.3 eV can differ, since a flatter band nearby can outweigh that state.", "These states are calculated without spin–orbit coupling, which would split Se 4p.", "The remaining notes are on the crystal's structure and ground state.", "r²SCAN+rVV10 puts Cu's and Ag's filled d levels too high, so such a compound's gap is typically 0.6 to 1.1 eV too narrow, and can close."], "caution": "Some of these results are doubtful; see the notes after them.", "values": {"filled_shells": {"Ag 4d": {"electrons_per_atom": 9.8, "centre_eV": -3.93, "lower_mark_eV": -5.0, "upper_mark_eV": -2.2}, "P 3p": {"electrons_per_atom": 3.0, "centre_eV": null, "lower_mark_eV": null, "upper_mark_eV": -3.6}, "Se 4p": {"electrons_per_atom": 4.6, "centre_eV": -3.33, "lower_mark_eV": -6.5, "upper_mark_eV": -1.0}}, "shares_within_0.3_eV_of_the_valence_band_top_percent": {"Se 4p": 72, "Ag 4d": 23, "P 3p": 1, "the rest": 4}, "shares_within_0.3_eV_of_the_conduction_band_bottom_percent": {"Se 4p": 23, "Ag 4d": 1, "the rest": 76}, "shares_of_the_highest_filled_state_percent": {"Se 4p": 74, "Ag 4d": 23, "the rest": 2}, "shares_of_the_lowest_empty_state_percent": {"Se 4p": 16, "the rest": 84}}, "structure": {"cell": {"a": 6.784, "c": 8.635}, "sites": [["Na", "2a", 0, 0, 0], ["Ag", "4d", 0, 0.5, 0.25], ["P", "2b", 0, 0, 0.5], ["Se", "8i", 0.1939, 0.1939, 0.3598]], "relaxed_in": "r²SCAN+rVV10", "starting_structure": "a calculated one from the Open Quantum Materials Database"}, "ground_state": {"method": "r²SCAN+rVV10", "program": "our DFT code", "energy_above_hull_meV_per_atom": 32, "magnetic_order": "none"}, "notes_on_the_results": {"notes": ["Part of P 3p lies far down, among the s bands, which pull its lower mark down to −13.9 eV, and can pull its centre too, which comes out at −7.39 eV, so neither is given as a value.", "The rest of the states lies in shells that aren't named, such as most elements' outer s, or in no orbital, as between the atoms. At the conduction-band bottom it is so large that the named shells are a poor description. Most metals' empty p shells aren't projected on, so their neighbours' counts and shares take in part of that weight."]}, "run_times": {"this_property": ["Our DFT code, r²SCAN+rVV10 single point with density of states (8 atoms, 6×6×6 k-mesh, 12×12×12 k-mesh for the density of states): 30 s on 16 vCPUs (Intel Xeon)."]}}